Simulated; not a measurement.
{"formula": "CsSmMgTe3", "space_group": "Cmcm", "property": "refractive index and optical absorption", "method": {"name": "r²SCAN+rVV10 by independent particles, moved to HSE06's gap, without excitons, local fields, phonons or spin–orbit coupling", "program": "our DFT code", "known_error": "We have no test with 4f electrons held in the core, and in our tests on 54 other crystals with direct gaps over 1.2 eV, it missed the refractive index measured below the gap by 3% on average."}, "notes": ["If p, d or f levels of Te form a band edge, spin–orbit coupling mixes them, which can shrink the spread between polarisations. The 4f electrons of Sm are held in the core, so every transition from or to them is missing, and the real crystal can absorb light below these onsets.", "The onsets share the error of HSE06's gap. In our tests on six semiconductors with 4f electrons in the core, HSE06's gap was narrower than the measured one, mostly an edge of absorption, by 0.35 eV on average and by up to 0.6.", "Coordinates of k are in the reciprocal axes of the conventional cell.", "The remaining notes are on the crystal's structure and ground state.", "Sm is calculated as trivalent, with its 4f electrons held in the core, so their moment and levels are left out. Its PAW file is pslibrary's, regenerated with an added f projector that was set by agreement with VASP.", "Sm's empty 4f level may really lie below the conduction band, and narrow the gap.", "The gap in r²SCAN+rVV10 is typically 20 to 30% too narrow, by our tests.", "With spin–orbit coupling a gap in r²SCAN+rVV10 is usually too narrow, so it needn't be nearer the real one than the gap without.", "The ground state's values with spin–orbit coupling are our DFT code's without it, plus the changes that VASP finds in r²SCAN, since our DFT code can't add it with our PAW files that hold 4f electrons in the core."], "caution": "Some of these results are doubtful; see the notes after them.", "structure": {"cell": {"a": 4.556, "b": 16.683, "c": 11.975}, "sites": [["Cs", "4c", 0, 0.2562, 0.25], ["Sm", "4a", 0, 0, 0], ["Mg", "4c", 0, 0.5397, 0.25], ["Te", "4c", 0, 0.9397, 0.25], ["Te", "8f", 0, 0.3747, 0.5531]], "relaxed_in": "r²SCAN+rVV10", "starting_structure": "a calculated one from the Alexandria database"}, "values": {"refractive_index_at_long_wavelengths": 2.42, "electronic_permittivity": 5.87, "refractive_index_at_589_nm": 2.69, "refractive_index_at_589_nm_by_polarisation": {"along a": 2.82, "along b": 2.53, "along c": 2.7}, "birefringence_at_long_wavelengths": 0.137, "birefringence_at_589_nm": 0.289, "abbe_number": null, "onset_of_direct_absorption_at_1_per_μm_eV": 2.43, "onset_above_band_gap_eV": 0.14, "onset_of_direct_absorption_at_10_per_μm_eV": 2.88, "direct_absorption_at_589_nm_per_μm": 0, "efficiency_of_an_ideal_solar_cell_0.5_μm_thick_by_direct_absorption_percent": 12.8}, "ground_state": {"method": "r²SCAN+rVV10", "program": "our DFT code", "energy_above_hull_meV_per_atom": 0, "magnetic_order_without_4f_moments": "none"}, "notes_on_the_results": {"notes": ["Every transition is moved up by 0.38 eV, which makes the least direct gap 2.43 eV, as in HSE06. The band gap in HSE06 is 2.30 eV, and without phonons nothing is absorbed between the two.", "The transition across r²SCAN+rVV10's least direct gap, at the zone-boundary point k = (0, 1, 0), is allowed: its Kane energy 2|p|²/m is 1.47 eV, as a mean over polarisations (4.4 along a, 0.00 along b and 0.00 along c).", "Some polarisation reaches 1 per μm at 2.43 eV, and at 2.76 eV all of them do, a spread of 0.33 eV. By axis, it is first reached at 2.43 eV along a, 2.69 eV along b and 2.76 eV along c.", "Up to 9 eV, the mean ε₂, smoothed by 0.1 eV, has peaks of 7.9 at 3.7 eV, 9.4 at 5.4 eV and 8.9 at 6.0 eV.", "The mean index rises by 0.3068 from 656 to 486 nm, for an Abbe number of 5.5, which doesn't count, since the crystal absorbs at or near those wavelengths.", "Sunlight (AM1.5G) offers 9.0 mA/cm² above the band gap of 2.30 eV, of which a film 500 nm thick on a mirror, with no reflection at its front, absorbs 7.0 by direct transitions. With only the radiative loss of a perfect absorber with that gap, a film's efficiency would be 12.8%.", "Spin–orbit coupling, which is left out, narrows the least direct gap by an estimated 0.25 eV, and may move the onsets by as much.", "The remaining notes are on the crystal's structure and ground state.", "The ground state's band edges weren't searched for again with spin–orbit coupling, so its gap with that may be too wide."]}, "run_times": {"this_property": ["Our DFT code, HSE06 single point with band energies (12 atoms, 24 k-points, bands at 3 k-points): 3.1 min on 16 vCPUs (Intel Xeon).", "Our DFT code, r²SCAN+rVV10 single point with independent-particle optics (12 atoms, 48 k-points, 24-point k-mesh for the optics, 165 bands, k·p interpolation between the k-points): 2.1 min on 4 vCPUs (Intel Xeon).", "Our DFT code, r²SCAN+rVV10 single point with independent-particle optics (12 atoms, 48 k-points, 1 k-point for the optics, 36 empty bands): 45 s on 4 vCPUs (Intel Xeon).", "Together these used 61 vCPU-minutes."]}}